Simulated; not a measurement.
{"formula": "Mg4NiBi", "space_group": "C2/c", "property": "Bader charges", "method": {"name": "r²SCAN, with Bader's analysis of the density", "program": "our DFT code", "known_error": "In our tests on over 100 crystals, our DFT code's and VASP's mean charges of an element differed by 0.01 e in the median, and by about 0.3 e at most, in perchlorates, where our DFT code's match a calculation with all the electrons."}, "notes": ["A Bader charge is not an oxidation state: in a salt it's usually smaller, and in an alloy it also counts how the atoms share the space.", "Our own script averages the atoms' charges, and gives any maximum of the density on a bond between two like atoms of a non-metal or metalloid to those atoms.", "Electrons between the atoms, as in an electride, count as an atom's unless the density has a maximum there.", "The values leave out spin–orbit coupling."], "structure": {"cell": {"a": 8.035, "b": 12.973, "c": 5.299, "beta": 104.16}, "sites": [["Mg", "8f", 0.1073, 0.157, 0.0381], ["Mg", "8f", 0.2315, 0.4352, 0.3969], ["Ni", "4e", 0, 0.002, 0.25], ["Bi", "4e", 0, 0.6426, 0.25]], "relaxed_in": "r²SCAN", "starting_structure": "a calculated one from the Alexandria database"}, "values": {"mean_charges_e": {"Mg": 1.42, "Ni": -3.29, "Bi": -2.37}, "mean_basin_volumes_Å3": {"Mg": 9.0, "Ni": 39.5, "Bi": 58.3}}, "ground_state": {"method": "r²SCAN", "program": "our DFT code", "energy_above_hull_meV_per_atom": 42, "magnetic_order": "none"}, "run_times": {"this_property": ["Our DFT code, r²SCAN single point with Bader charges (12 atoms, 360 k-points): 22 s on 16 vCPUs (AMD EPYC)."]}}